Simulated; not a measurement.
{"formula": "Tl2Nb6VCl18", "space_group": "R-3", "property": "orbital make-up of the electronic states", "method": {"name": "r²SCAN+U (U = 1 eV on V), with Löwdin's projections of the states", "program": "our DFT code", "known_error": "In our tests on eleven compounds of Cr to Ni, VASP's U, which acts on other orbitals than our DFT code's, gave the d states 1 to 9 points more of the valence edge, in one made the lowest empty state another band's, and moved the d states' centre up by up to 0.4 eV and the anion's p down by up to 0.6 in the five where those were compared, while another choice of orbitals often changes a share by 10 to 60% of itself."}, "notes": ["Our DFT code projects the states on free atoms' orbitals, made orthogonal by Löwdin's method, and our own script averages over energy, so counts and shares are approximate.", "A shell's centre is the mean energy of the middle 80% of its filled states, over all its element's atoms, and its marks are the means around their 10% and 90% points. Its count includes its share of the bonds, so a formally empty shell has one too.", "Energies are from the valence-band top, and states are counted down to −17 eV. A shell may have gaps between its marks, so its centre is a mean and needn't be a level. Weight in a distant band can pull a mark far out, and the centre too.", "The U lowers the filled states of the shell that it acts on and raises the empty ones, so these figures depend on its size.", "The shares of the highest filled and the lowest empty state are means over any states that are degenerate with them. Those within 0.3 eV can differ, since a flatter band nearby can outweigh that state.", "The rest of the states lies in shells that aren't named, such as most elements' outer s, or in no orbital, as between the atoms. Most metals' empty p shells aren't projected on, so their neighbours' counts and shares take in part of that weight.", "These states are calculated without spin–orbit coupling, which would split Tl 6p.", "The remaining notes are on the crystal's structure and ground state.", "In our tests on five chlorides and bromides, the gap in r²SCAN with a U was up to 1.5 eV too narrow.", "r²SCAN+U can choose the wrong magnetic order, or give one to a crystal that really has none."], "caution": "The crystal's structure or ground state is in some doubt; see the notes after the results.", "structure": {"cell": {"a": 9.202, "c": 25.345}, "sites": [["Tl", "6c", 0, 0, 0.278], ["Nb", "18f", 0.0439, 0.2016, 0.547], ["V", "3a", 0, 0, 0], ["Cl", "18f", 0.029, 0.2409, 0.9419], ["Cl", "18f", 0.0482, 0.2442, 0.1675], ["Cl", "18f", 0.0508, 0.2364, 0.389]], "relaxed_in": "r²SCAN+U (U = 1 eV on V)", "starting_structure": "a measured one from the Crystallography Open Database"}, "values": {"filled_shells": {"Tl 6s": {"electrons_per_atom": 2.0, "centre_eV": -5.26, "lower_mark_eV": -7.0, "upper_mark_eV": -3.3}, "Tl 6p": {"electrons_per_atom": 0.6, "centre_eV": null, "lower_mark_eV": null, "upper_mark_eV": -1.2}, "Nb 4d": {"electrons_per_atom": 3.7, "centre_eV": -3.2, "lower_mark_eV": -6.4, "upper_mark_eV": -1.0}, "V 3d": {"electrons_per_atom": 3.5, "centre_eV": -1.15, "lower_mark_eV": -4.1, "upper_mark_eV": -0.5}, "Cl 3p": {"electrons_per_atom": 5.3, "centre_eV": -4.51, "lower_mark_eV": -6.3, "upper_mark_eV": -2.6}}, "shares_within_0.3_eV_of_the_valence_band_top_percent": {"Nb 4d": 60, "Cl 3p": 30, "Tl 6p": 4, "V 3d": 1, "Tl 6s": 1, "the rest": 3}, "shares_within_0.3_eV_of_the_conduction_band_bottom_percent": {"Nb 4d": 81, "Cl 3p": 14, "Tl 6p": 2, "the rest": 3}, "shares_of_the_highest_filled_state_percent": {"Nb 4d": 60, "Cl 3p": 35, "Tl 6s": 2, "the rest": 3}, "shares_of_the_lowest_empty_state_percent": {"Nb 4d": 80, "Cl 3p": 10, "Tl 6p": 8, "the rest": 3}, "other_spins_edge_below_the_valence_band_top_eV": 0.0, "other_spins_edge_above_the_conduction_band_bottom_eV": 0.0, "top_and_bottom_have_opposite_spins": true}, "ground_state": {"method": "r²SCAN+U", "program": "our DFT code", "energy_above_hull_meV_per_atom": 2, "magnetic_order": "ferromagnetic", "kind_of_order_is_decided_in_this_method": false}, "notes_on_the_results": {"notes": ["Part of Tl 6p lies far down, among the s bands, which pull its lower mark down to −11.6 eV, and can pull its centre too, which comes out at −4.90 eV, so neither is given as a value.", "The remaining notes are on the crystal's structure and ground state.", "The magnetic order is undecided, since the lowest states are too close to rank with confidence. The spins lie 9.2 Å or more apart and hardly couple, so they would be paramagnetic at all but the lowest temperatures."]}, "run_times": {"this_property": ["Our DFT code, r²SCAN+U single point with density of states (27 atoms, 4×4×4 k-mesh, 8×8×8 k-mesh for the density of states, spin-polarised): 2.8 min on 16 vCPUs (AMD EPYC)."]}}